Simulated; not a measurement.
{"formula": "Ag2SO4", "space_group": "Fddd", "property": "point defect", "of": {"defect": "F on O's site"}, "method": {"name": "HSE06 supercell at one k-point, with the atoms held where r²SCAN left them after a search in PBEsol, and corrected for its size", "program": "VASP 6.6.1, with our DFT code for the band gap and the permittivities, and pydefect 0.10.1 for the correction", "known_error": "Twenty donors' levels were 0.13 eV from measured ones on average, but the eight deeper than 0.1 eV were 0.3 off and the worst 1.2."}, "notes": ["Charges from +1 to −1 were calculated, in a supercell of 56 atoms whose images lie 10.0 Å apart. There, at one mean-value k-point, away from Γ, VASP relaxed eleven defect structures with PBEsol, and then, with r²SCAN, the best at each charge that the defect held. A relaxation stops, often at its first step in the second functional, once it is predicted to gain under 4 meV more in the first or 8 meV in the second, and that gain is counted. One that runs out of steps may have up to 50 meV left. The size correction (after Kumagai and Oba) uses a static permittivity of 6.1 to 15.6 by axis.", "Only the nearest neighbours are listed, so longer bonds may be left out.", "The remaining notes are on the crystal's structure and ground state.", "r²SCAN puts Cu's and Ag's filled d levels too high, so such a compound's gap is typically 0.8 to 1.5 eV too narrow, and can close."], "caution": "Some of these results are doubtful; see the notes after them.", "values": {"host_band_gap_eV": 3.01, "stable_charges": [1, -1], "transition_levels": [{"charges": "+1/-1", "above_valence_band_eV": 2.01, "below_conduction_band_eV": 1.0}]}, "structure": {"origin_choice": 2, "cell": {"a": 5.573, "b": 10.963, "c": 12.541}, "sites": [["Ag", "16f", 0.125, 0.4263, 0.125], ["S", "8a", 0.125, 0.125, 0.125], ["O", "32h", 0.0267, 0.2955, 0.4436]], "relaxed_in": "r²SCAN", "starting_structure": "a measured one from the Crystallography Open Database"}, "ground_state": {"method": "r²SCAN", "program": "our DFT code", "energy_above_hull_meV_per_atom": 0, "magnetic_order": "none"}, "notes_on_the_results": {"notes": ["VASP then ran HSE06 on two of the defect's structures and on the perfect cell, with the atoms held. Those are the states that were stable in r²SCAN or might become so, and the hybrid hasn't tested any other charge. The valence-band top is the perfect cell's highest level, moved by r²SCAN's step from its k-point to the true top, and the gap of 3.0 eV is HSE06's by our DFT code.", "As the Fermi level rises through the gap, the defect's charge goes from +1 to −1. (+1/−1) lies 2.01 eV above the valence-band top and 1.00 eV below the conduction-band bottom. It takes more than one electron at once (negative U), and there the charge 0 lies 0.94 eV higher by a hydrogen-like estimate.", "Counting from the valence-band top, the study from r²SCAN's energies, in the same gap, has (+1/−1) at 1.74 eV.", "At a charge of +1, it has 1 S at 1.62 Å, where O had 1 S at 1.49 Å. At a charge of −1, it has 4 Ag at 2.21 to 2.61 Å, where O had 1 S at 1.49 Å and 2 Ag at 2.36 to 2.49 Å (of which 1 S is now 3.03 Å away), and lies 1.6 Å off the site.", "At a charge of +1, HSE06 leaves a force of 0.8 eV/Å, net of any in the perfect cell, on an atom, so that state might gain up to some tenths of an eV by relaxing.", "HSE06 often makes so wide a gap too narrow, by a few tenths of an eV or, in the widest, by over 2 eV, so levels may lie further from one edge or both than is given, and one just inside the true gap may be missed.", "The remaining notes are on the crystal's structure and ground state.", "Its cell's b ends 7% longer than in the measured structure from which it began, which is beyond the usual error."]}, "run_times": {"this_property": ["Our DFT code, r²SCAN single point (14 atoms, 4×4×4 k-mesh): 10 s on 4 vCPUs (AMD EPYC).", "Our DFT code, HSE06 single point with band energies (14 atoms, 4×4×4 k-mesh, bands at 1 k-point): 40 s on 16 vCPUs (AMD EPYC).", "Our DFT code, r²SCAN single point with band energies (14 atoms, 162 k-points, bands at 4 k-points): 15 s on 4 vCPUs (AMD EPYC).", "Our DFT code, r²SCAN DFPT Γ-point phonons, permittivity and Born charges with their ground state (14 atoms, 96 k-points, further k-points of its own for the field's response): 38 s on 16 vCPUs (AMD EPYC).", "pydefect, finite-size charge corrections, 12 runs: 2 to 4 s each on 4 vCPUs (Intel Xeon), summing to 27 s.", "Its runs, timed or not, include those on the perfect crystal, and the semilocal search for the defect's structures."]}}